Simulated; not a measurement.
{"formula": "CoC4N2H4Cl2", "space_group": "Cmmm", "property": "phonon spectrum", "method": {"name": "harmonic phonons by finite displacements in r²SCAN+rVV10", "program": "Our DFT code for the forces and phonopy 4.13 for the interpolation, with our own scripts for the force constants and sums", "known_error": "In our tests of r²SCAN, 11 of 136 crystals with a measured structure had an imaginary mode, and in 7 crystals whose lowest mode was at 20i to 73i cm⁻¹, VASP's lay within 9 cm⁻¹ of it."}, "notes": ["The force constants are from frozen waves at 8 distinct wavevectors, on a superlattice that is at least 6 Å across.", "Its magnetic state has less symmetry than its space group, as has any distortion that comes with it, which can split modes, and where it makes two kinds of one named point, the softer is listed.", "The LO–TO splitting is from Born charges and ε∞ found by perturbation theory in our DFT code with PBEsol+U, on the crystal as relaxed in PBEsol+U, with a U of 3.32 eV on Co, so the longitudinal modes and the highest frequency are less sure than the rest.", "The zone's boundary is listed only where a wave doubles the cell.", "The dispersion's lines are in the reciprocal axes of the conventional cell, and run from Γ up to the wave that doubles the primitive cell. A point with * is interpolated, which is least sure for the lowest branches, and can make a real mode imaginary. At ζ = 0 the longitudinal modes have their shift for that direction. On a superlattice under 10 Å across, a low mode with * can be off by half or more, as one was in our test of HfVGe. The moments make some equivalent directions unlike. Each line is only one of those, and its indices don't say which.", "A negative frequency is an imaginary one.", "Wavevectors q are in the reciprocal axes of the conventional cell. After ≡ comes the shortest equivalent one.", "The remaining notes are on the crystal's structure and ground state.", "Without a U, the gap in r²SCAN+rVV10 of a compound with moments on an open d shell can be several times too narrow.", "r²SCAN+rVV10 can choose the wrong magnetic order, or give one to a crystal that really has none."], "caution": "Some of these results are doubtful; see the notes after them.", "structure": {"cell": {"a": 6.994, "b": 12.016, "c": 3.491}, "sites": [["Co", "2a", 0, 0, 0], ["C", "8p", 0.0989, 0.4051, 0], ["N", "4g", 0.3011, 0, 0], ["H", "8p", 0.178, 0.328, 0], ["Cl", "4j", 0, 0.1422, 0.5]], "relaxed_in": "r²SCAN+rVV10", "starting_structure": "a measured one from the Crystallography Open Database"}, "values": {"has_imaginary_modes": true, "most_imaginary_frequency_cm-1": -48, "most_imaginary_at": "Γ", "highest_frequency_cm-1": 3244, "optical_frequencies_at_gamma_cm-1": [-48, 144, 148, 154, 169, 178, 181, 204, 222, 228, 246, 272, 370, 491, 659, 722, 757, 789, 864, 948, 976, 1058, 1070, 1118, 1138, 1225, 1268, 1341, 1437, 1506, 1550, 1631, 3222, 3229, 3234, 3244], "frequencies_at_zone_boundary_cm-1": {"q = (1/2, 1/2, 0)": [25, 39, 62, 98, 102, 143, 150, 172, 190, 200, 203, 230, 237, 238, 280, 361, 472, 659, 718, 762, 775, 872, 956, 969, 1056, 1073, 1107, 1142, 1232, 1267, 1349, 1434, 1503, 1551, 1630, 3224, 3228, 3236, 3243], "q = (1, 0, 0) ≡ (0, 1, 0)": [26, 35, 60, 72, 143, 147, 151, 166, 178, 187, 204, 226, 235, 256, 274, 352, 487, 658, 708, 763, 768, 883, 962, 963, 1054, 1073, 1105, 1142, 1256, 1268, 1353, 1432, 1499, 1548, 1635, 3222, 3230, 3237, 3241], "q = (0, 0, 1/2)": [81, 95, 103, 104, 127, 151, 164, 169, 186, 221, 227, 229, 236, 242, 265, 381, 506, 658, 720, 759, 804, 872, 949, 981, 1054, 1070, 1109, 1137, 1224, 1251, 1341, 1433, 1503, 1549, 1629, 3222, 3229, 3233, 3244], "q = (1/2, 1/2, 1/2)": [83, 91, 113, 128, 132, 162, 165, 178, 188, 196, 228, 240, 250, 252, 260, 373, 480, 658, 714, 767, 784, 882, 962, 976, 1050, 1071, 1105, 1138, 1230, 1251, 1347, 1431, 1500, 1548, 1628, 3223, 3227, 3235, 3243], "q = (1, 0, 1/2) ≡ (0, 1, 1/2)": [91, 102, 106, 116, 140, 149, 167, 176, 190, 228, 232, 233, 235, 240, 266, 360, 494, 656, 707, 766, 776, 899, 965, 968, 1048, 1073, 1101, 1140, 1237, 1251, 1353, 1430, 1496, 1547, 1630, 3222, 3230, 3236, 3241]}, "dispersion_cm-1": {"(ζ, 0, 0)": {"ζ = 0": [-48, 0, 0, 0, 144, 148, 154, 169, 181, 192, 204, 222, 228, 246, 274, 370, 491, 659, 722, 757, 789, 864, 948, 976, 1058, 1073, 1118, 1141, 1225, 1268, 1341, 1437, 1507, 1550, 1631, 3223, 3229, 3234, 3244], "ζ = 1/2*": [29, 37, 60, 99, 103, 143, 149, 172, 190, 203, 204, 229, 238, 238, 279, 361, 472, 659, 718, 761, 776, 873, 956, 969, 1055, 1074, 1106, 1142, 1236, 1267, 1347, 1434, 1503, 1551, 1631, 3224, 3227, 3237, 3242], "ζ = 1": [26, 35, 60, 72, 143, 147, 151, 166, 178, 187, 204, 226, 235, 256, 274, 352, 487, 658, 708, 763, 768, 883, 962, 963, 1054, 1073, 1105, 1142, 1256, 1268, 1353, 1432, 1499, 1548, 1635, 3222, 3230, 3237, 3241]}, "(0, ζ, 0)": {"ζ = 0": [-48, 0, 0, 0, 144, 148, 154, 172, 180, 181, 204, 222, 228, 260, 275, 370, 491, 659, 722, 757, 789, 864, 948, 976, 1058, 1071, 1118, 1138, 1225, 1268, 1341, 1446, 1506, 1550, 1631, 3222, 3229, 3234, 3244], "ζ = 1/2*": [12, 23, 29, 51, 144, 147, 153, 168, 179, 184, 204, 225, 233, 258, 274, 361, 489, 659, 715, 760, 778, 875, 953, 972, 1056, 1072, 1111, 1139, 1240, 1268, 1348, 1440, 1502, 1549, 1633, 3222, 3229, 3236, 3243], "ζ = 1": [26, 35, 60, 72, 143, 147, 151, 166, 178, 187, 204, 226, 235, 256, 274, 352, 487, 658, 708, 763, 768, 883, 962, 963, 1054, 1073, 1105, 1142, 1256, 1268, 1353, 1432, 1499, 1548, 1635, 3222, 3230, 3237, 3241]}, "(0, 0, ζ)": {"ζ = 0": [-48, 0, 0, 0, 144, 148, 154, 169, 178, 181, 222, 228, 246, 253, 272, 370, 501, 659, 722, 757, 795, 864, 948, 976, 1058, 1071, 1118, 1138, 1225, 1268, 1341, 1437, 1506, 1550, 1631, 3222, 3229, 3234, 3244], "ζ = 1/4*": [41, 49, 62, 99, 145, 146, 161, 174, 190, 206, 216, 224, 227, 256, 268, 375, 504, 658, 721, 758, 800, 868, 949, 979, 1056, 1071, 1114, 1138, 1225, 1260, 1341, 1435, 1505, 1550, 1630, 3222, 3229, 3234, 3244], "ζ = 1/2": [81, 95, 103, 104, 127, 151, 164, 169, 186, 221, 227, 229, 236, 242, 265, 381, 506, 658, 720, 759, 804, 872, 949, 981, 1054, 1070, 1109, 1137, 1224, 1251, 1341, 1433, 1503, 1549, 1629, 3222, 3229, 3233, 3244]}}, "density_of_states": {"bin_width_cm-1": 200, "percent_of_modes": [23, 18, 3, 10, 8, 10, 8, 8, 3, 0, 0, 0, 0, 0, 0, 0, 10], "percent_imaginary": 0.1}, "mean_frequency_cm-1": null, "zero_point_energy_meV_per_atom": null, "vibrational_entropy_J_per_K_mol_atoms": null, "isochoric_heat_capacity_J_per_K_mol_atoms": null}, "ground_state": {"method": "r²SCAN+rVV10", "program": "our DFT code", "energy_above_hull_meV_per_atom": 182, "magnetic_order": "antiferromagnetic"}, "notes_on_the_results": {"notes": ["There are imaginary modes at 1 of the 8 wavevectors that were calculated. The lowest calculated mode is 48i cm⁻¹ at Γ. It has 75% of its kinetic energy on C and 24% on H, and moves the atoms mostly along c. H moves furthest. So the crystal would distort at 0 K, unless zero-point motion prevents it. Heat can make such a structure stable, which harmonic phonons can't show.", "The optical frequencies at Γ are without the shift of the longitudinal modes, which takes none above the highest.", "The sums over the modes don't count as values, since they need every mode to be real. With every imaginary mode, which is 0.1% of all, taken as a real one of the same size, the sums over the zone give a mean frequency of 932 cm⁻¹, a zero-point energy of 173.4 meV per atom, and at 298 K an entropy of 14.2 and a heat capacity of 12.0 J/(K·mol of atoms). The lowest gap in the spectrum runs from 280 to 352 cm⁻¹.", "The forces are those of its calculated antiferromagnetic order at 0 K.", "The remaining notes are on the crystal's structure and ground state.", "In its magnetic order, a distortion strains the crystal by up to 0.4% and shifts atoms by up to 0.02 Å, which is averaged out in the structure that is given."]}, "run_times": {"this_property": ["Our DFT code, r²SCAN+rVV10 single point, 123 runs (spin-polarised): from 18 s (26 atoms, 96 k-points) to 3.0 min (52 atoms, 48 k-points) on 16 vCPUs, summing to 2.6 h.", "Our DFT code, PBEsol+U single point, 2 runs (26 atoms, 36 k-points, spin-polarised): 23 to 26 s each on 4 vCPUs (Intel Xeon).", "Our DFT code, PBEsol+U search for the lowest filling of the orbitals (26 atoms, 18 k-points, spin-polarised, light settings): 86 s on 4 vCPUs (Intel Xeon).", "Our DFT code, PBEsol+U relaxation, 2 runs (26 atoms, spin-polarised): 9 s (128 k-points, 2 steps) and 20 s (36 k-points, 11 steps) on 16 vCPUs.", "Our DFT code, PBEsol+U single point with band energies, 3 runs (26 atoms, 128 k-points, spin-polarised): from 12 s (bands at 44 k-points) to 29 s (bands at 10 k-points) on 16 vCPUs, summing to 64 s.", "Our DFT code, PBEsol+U DFPT permittivity and Born charges with their ground state (26 atoms, 60 k-points, further k-points of its own for the field's response, spin-polarised): 83 s on 16 vCPUs (Intel Xeon).", "phonopy, phonon spectrum and thermal properties from given force constants (13 atoms): 6 s on 4 vCPUs (AMD EPYC).", "phonopy, phonon density of states from given force constants (13 atoms): 5 s on 4 vCPUs (AMD EPYC).", "phonopy, phonon dispersion from given force constants (13 atoms): 3 s on 4 vCPUs (AMD EPYC).", "Together these used 43 vCPU-hours."]}}